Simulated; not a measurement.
{"formula": "LiPdGeO4", "space_group": "Imma", "property": "band gap", "method": {"name": "HSE06, without phonons or spin–orbit coupling", "program": "dft", "known_error": "In our one test on a magnet of a 4d or 5d metal HSE06's gap was about 2 eV wider than the measured one, and in 44 magnetic insulators of 3d metals it missed by 0.7 eV on average."}, "notes": ["Whether the gap is direct is judged in the zone of the magnetic cell, which is twice as large as the crystal's primitive cell and folds its bands.", "The remaining notes are on the crystal's structure and ground state.", "r²SCAN can choose the wrong magnetic order, or give one to a crystal that really has none."], "caution": "Some of these results are doubtful; see the notes after them.", "values": {"band_gap_eV": 1.97, "gap_type": "indirect", "least_direct_gap_eV": 2.23, "sizes_of_the_largest_moments_within_atomic_spheres_μB": {"Pd": 0.54, "O": 0.14}}, "structure": {"cell": {"a": 5.684, "b": 5.929, "c": 8.916}, "sites": [["Li", "4e", 0, 0.25, 0.6166], ["Pd", "4a", 0, 0, 0], ["Ge", "4c", 0.25, 0.25, 0.25], ["O", "8h", 0, 0.035, 0.2538], ["O", "8i", 0.237, 0.25, 0.0352]], "relaxed_in": "r²SCAN", "starting_structure": "a calculated one from the Alexandria database"}, "ground_state": {"method": "r²SCAN", "program": "dft", "energy_above_hull_meV_per_atom": 43, "band_gap_eV": 0.54, "magnetic_order": "antiferromagnetic"}, "notes_on_the_results": {"notes": ["HSE06 can hold up moments and open a false gap in a compound of a 4d or 5d metal that is really a metal, as many ruthenates and molybdates are."]}, "run_times": {"this_property": ["HSE06 single point with band energies (28 atoms, 24 k-points, bands at 5 k-points, spin-polarised): 64 s on 16 vCPUs (Intel Xeon)."]}}